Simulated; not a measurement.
{"formula": "Al2SiO4F2", "space_group": "Pnma", "property": "Raman spectrum", "method": {"name": "harmonic modes at Γ, from force constants, Born charges and Raman tensors by perturbation theory in r²SCAN, with Placzek's formula for a powder's areas at 532 nm and 300 K, off resonance", "program": "The DFT code, with our own scripts for the modes, their symmetries and their areas", "known_error": "In our tests on 40 insulators, half of 110 measured Raman lines were met within 1.4%, and nine in ten within 7%; the line of largest area was the one that is measured strongest in 8 of 10 crystals (whose spectra we took from memory), and no efficiency was set against a measured one."}, "notes": ["Strongest means of largest area. Widths aren't calculated, and a narrow line may stand taller.", "Only a few kinds of bond are examined in naming a mode's motion, so it may also stretch others.", "The remaining notes are on the crystal's structure and ground state.", "The gap in r²SCAN is typically 20 to 30% too narrow, by our tests."], "caution": "Some of these results are doubtful; see the notes after them.", "values": {"lines_allowed_by_symmetry": 54, "strongest_line_cm-1": 925, "strongest_line_percent_of_area": 20, "strongest_line_efficiency_1e-9_per_cm_per_sr": 6.3, "total_efficiency_1e-9_per_cm_per_sr": 31, "lines": [{"frequency_cm-1": 154, "symmetry": "Ag", "area_percent_of_strongest": 7, "kinetic_energy_and_motion": "F 81%"}, {"frequency_cm-1": 166, "symmetry": "B1g", "area_percent_of_strongest": 2, "kinetic_energy_and_motion": "F 83%"}, {"frequency_cm-1": 189, "symmetry": "B3g", "area_percent_of_strongest": "<1", "kinetic_energy_and_motion": "F 50%, Al 32%, O 17%"}, {"frequency_cm-1": 235, "symmetry": "B2g", "area_percent_of_strongest": 3, "kinetic_energy_and_motion": "O 41%, F 40%"}, {"frequency_cm-1": 240, "symmetry": "Ag", "area_percent_of_strongest": 60, "kinetic_energy_and_motion": "O 38%, Si 31%, Al 22%"}, {"frequency_cm-1": 245, "symmetry": "B3g", "area_percent_of_strongest": "<1", "kinetic_energy_and_motion": "F 51%, Al 25%, O 15%"}, {"frequency_cm-1": 250, "symmetry": "B1g", "area_percent_of_strongest": "<1", "kinetic_energy_and_motion": "F 64%, O 26%"}, {"frequency_cm-1": 265, "symmetry": "B2g", "area_percent_of_strongest": 1, "kinetic_energy_and_motion": "F 62%, O 21%"}, {"frequency_cm-1": 268, "symmetry": "Ag", "area_percent_of_strongest": 81, "kinetic_energy_and_motion": "O 61%, F 17%"}, {"frequency_cm-1": 277, "symmetry": "B2g", "area_percent_of_strongest": 2, "kinetic_energy_and_motion": "O 56%, Si 16%"}, {"frequency_cm-1": 286, "symmetry": "Ag", "area_percent_of_strongest": 69, "kinetic_energy_and_motion": "F 69%, Al 25%"}, {"frequency_cm-1": 288, "symmetry": "B3g", "area_percent_of_strongest": "<1", "kinetic_energy_and_motion": "O 44%, F 28%, Al 17%"}, {"frequency_cm-1": 290, "symmetry": "B1g", "area_percent_of_strongest": 2, "kinetic_energy_and_motion": "Al 67%, F 22%"}, {"frequency_cm-1": 317, "symmetry": "B1g", "area_percent_of_strongest": 3, "kinetic_energy_and_motion": "O 40%, Al 30%, Si 16%"}, {"frequency_cm-1": 333, "symmetry": "Ag", "area_percent_of_strongest": 16, "kinetic_energy_and_motion": "O 56%, F 21%, Si 16%"}, {"frequency_cm-1": 335, "symmetry": "B2g", "area_percent_of_strongest": "<1", "kinetic_energy_and_motion": "O 59%, F 27%"}, {"frequency_cm-1": 354, "symmetry": "B3g", "area_percent_of_strongest": "<1", "kinetic_energy_and_motion": "F 52%, Al 25%"}, {"frequency_cm-1": 358, "symmetry": "B2g", "area_percent_of_strongest": 2, "kinetic_energy_and_motion": "O 33%, Si 31%, F 23%"}, {"frequency_cm-1": 370, "symmetry": "B1g", "area_percent_of_strongest": "<1", "kinetic_energy_and_motion": "Al 40%, O 30%, F 25%"}, {"frequency_cm-1": 374, "symmetry": "B3g", "area_percent_of_strongest": 1, "kinetic_energy_and_motion": "Al 55%, O 32%"}, {"frequency_cm-1": 381, "symmetry": "B2g", "area_percent_of_strongest": "<1", "kinetic_energy_and_motion": "Al 38%, F 38%"}, {"frequency_cm-1": 403, "symmetry": "Ag", "area_percent_of_strongest": 16, "kinetic_energy_and_motion": "O 63%"}, {"frequency_cm-1": 424, "symmetry": "B1g", "area_percent_of_strongest": "<1", "kinetic_energy_and_motion": "O 55%, Al 21%, Si 19%"}, {"frequency_cm-1": 444, "symmetry": "B3g", "area_percent_of_strongest": "<1", "kinetic_energy_and_motion": "O 90%"}, {"frequency_cm-1": 455, "symmetry": "Ag", "area_percent_of_strongest": 14, "kinetic_energy_and_motion": "O 71%"}, {"frequency_cm-1": 474, "symmetry": "B2g", "area_percent_of_strongest": "<1", "kinetic_energy_and_motion": "O 77%, Al 17%"}, {"frequency_cm-1": 474, "symmetry": "B3g", "area_percent_of_strongest": "<1", "kinetic_energy_and_motion": "O 58%, Al 31%"}, {"frequency_cm-1": 484, "symmetry": "B3g", "area_percent_of_strongest": 2, "kinetic_energy_and_motion": "Al 65%, F 17%"}, {"frequency_cm-1": 493, "symmetry": "Ag", "area_percent_of_strongest": 1, "kinetic_energy_and_motion": "Al 54%, O 33%"}, {"frequency_cm-1": 498, "symmetry": "B2g", "area_percent_of_strongest": 1, "kinetic_energy_and_motion": "Al 49%, O 33%"}, {"frequency_cm-1": 498, "symmetry": "B1g", "area_percent_of_strongest": "<1", "kinetic_energy_and_motion": "O 68%"}, {"frequency_cm-1": 513, "symmetry": "B1g", "area_percent_of_strongest": "<1", "kinetic_energy_and_motion": "O 59%, Al 36%"}, {"frequency_cm-1": 520, "symmetry": "Ag", "area_percent_of_strongest": 7, "kinetic_energy_and_motion": "O 47%, Al 33%"}, {"frequency_cm-1": 536, "symmetry": "B1g", "area_percent_of_strongest": "<1", "kinetic_energy_and_motion": "O 52%, Al 39%"}, {"frequency_cm-1": 546, "symmetry": "B2g", "area_percent_of_strongest": 2, "kinetic_energy_and_motion": "O 37%, Al 31%, Si 23%"}, {"frequency_cm-1": 563, "symmetry": "Ag", "area_percent_of_strongest": 10, "kinetic_energy_and_motion": "Al 47%, O 34%"}, {"frequency_cm-1": 582, "symmetry": "B2g", "area_percent_of_strongest": "<1", "kinetic_energy_and_motion": "O 66%, Al 24%"}, {"frequency_cm-1": 592, "symmetry": "B3g", "area_percent_of_strongest": "<1", "kinetic_energy_and_motion": "O 67%, Al 21%"}, {"frequency_cm-1": 603, "symmetry": "B1g", "area_percent_of_strongest": "<1", "kinetic_energy_and_motion": "F 57%, O 24%, Al 18%"}, {"frequency_cm-1": 615, "symmetry": "Ag", "area_percent_of_strongest": "<1", "kinetic_energy_and_motion": "F 56%, Al 28%"}, {"frequency_cm-1": 634, "symmetry": "B2g", "area_percent_of_strongest": "<1", "kinetic_energy_and_motion": "Al 45%, O 33%"}, {"frequency_cm-1": 640, "symmetry": "B3g", "area_percent_of_strongest": "<1", "kinetic_energy_and_motion": "O 65%, F 19%"}, {"frequency_cm-1": 645, "symmetry": "Ag", "area_percent_of_strongest": 3, "kinetic_energy_and_motion": "O 42%, Al 36%, Si 20%"}, {"frequency_cm-1": 687, "symmetry": "B3g", "area_percent_of_strongest": "<1", "kinetic_energy_and_motion": "F 52%, O 26%, Al 21%"}, {"frequency_cm-1": 692, "symmetry": "B2g", "area_percent_of_strongest": "<1", "kinetic_energy_and_motion": "F 57%, Al 23%"}, {"frequency_cm-1": 711, "symmetry": "B1g", "area_percent_of_strongest": "<1", "kinetic_energy_and_motion": "O 72%, Al 18%"}, {"frequency_cm-1": 860, "symmetry": "Ag", "area_percent_of_strongest": 23, "kinetic_energy_and_motion": "O 62%, Si 38%; stretches Si–O"}, {"frequency_cm-1": 908, "symmetry": "B2g", "area_percent_of_strongest": 4, "kinetic_energy_and_motion": "O 75%, Si 15%; stretches Si–O"}, {"frequency_cm-1": 925, "symmetry": "Ag", "area_percent_of_strongest": 100, "kinetic_energy_and_motion": "O 96%; stretches Si–O"}, {"frequency_cm-1": 931, "symmetry": "B2g", "area_percent_of_strongest": 4, "kinetic_energy_and_motion": "O 82%, Si 16%; stretches Si–O"}, {"frequency_cm-1": 940, "symmetry": "Ag", "area_percent_of_strongest": 27, "kinetic_energy_and_motion": "O 71%, Si 28%; stretches Si–O"}, {"frequency_cm-1": 986, "symmetry": "B3g", "area_percent_of_strongest": 17, "kinetic_energy_and_motion": "O 63%, Si 33%; stretches Si–O"}, {"frequency_cm-1": 1010, "symmetry": "B1g", "area_percent_of_strongest": 3, "kinetic_energy_and_motion": "O 62%, Si 36%; stretches Si–O"}, {"frequency_cm-1": 1012, "symmetry": "B2g", "area_percent_of_strongest": 5, "kinetic_energy_and_motion": "O 61%, Si 32%; stretches Si–O"}], "optical_modes_by_where_symmetry_allows_them": {"Raman": "15Ag + 12B1g + 15B2g + 12B3g", "infrared": "14B1u + 11B2u + 14B3u", "neither Raman nor infrared": "12Au"}, "mean_electronic_permittivity": 2.58}, "structure": {"cell": {"a": 8.796, "b": 8.392, "c": 4.652}, "sites": [["Al", "8d", 0.1306, 0.0829, 0.0966], ["Si", "4c", 0.4402, 0.25, 0.8976], ["O", "4c", 0.0317, 0.25, 0.296], ["O", "4c", 0.2559, 0.25, 0.9578], ["O", "8d", 0.0108, 0.5922, 0.2107], ["F", "8d", 0.2476, 0.5569, 0.9023]], "relaxed_in": "r²SCAN", "starting_structure": "a measured one from the Crystallography Open Database"}, "ground_state": {"method": "r²SCAN", "program": "dft", "energy_above_hull_meV_per_atom": 0, "magnetic_order": "none"}, "notes_on_the_results": {"notes": ["The line at 268 cm⁻¹ is 81% as strong as the strongest, so a small error could make them change places.", "In the vibration at 925 cm⁻¹, with the largest move of an atom taken as 0.1 Å, the first-order changes of length include +0.05 to +0.12 Å for Si–O (1.64 to 1.65 Å long) and −0.07 to −0.03 Å for Al–O (1.89 to 1.90 Å long).", "For the three strongest lines, the sites with at least 15% of the kinetic energy are: O1 (49%), O3 (31%) and O2 (16%) in the Ag line at 925 cm⁻¹; O1 (42%) and F (17%) in the Ag line at 268 cm⁻¹; F (69%) and Al (25%) in the Ag line at 286 cm⁻¹. An element's sites are numbered in the structure's order.", "A separate calculation of its harmonic spectrum, by frozen waves, found no imaginary mode at its own wavevectors."]}, "run_times": {"this_property": ["r²SCAN DFPT Γ-point phonons, permittivity and Born charges with their ground state (36 atoms, 45 k-points, further k-points of its own for the field's response): 70 s on 16 vCPUs (AMD EPYC).", "r²SCAN DFPT Raman tensors and χ⁽²⁾ with their ground state (36 atoms, 16 k-points, 45-point k-mesh for the density and further k-points of its own for the field's response): 82 s on 16 vCPUs (AMD EPYC).", "Together these used 41 vCPU-minutes."]}}